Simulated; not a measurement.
{"formula": "Zr3Cr2Ga6", "space_group": "Pmmn", "property": "plasma frequency and Fermi velocity", "method": {"name": "r²SCAN", "program": "The DFT code and BoltzTraP2 26.3.1", "known_error": "In our tests on 28 metals, its plasma frequencies missed the measured ones by 13% in the median and were mostly too high, most of all in the magnets Fe and FeSn, at 1.7 and 2.6 times the measured."}, "notes": ["BoltzTraP2 interpolated the bands from 3088 irreducible k-points. The sums over the Fermi surface are at 300 K, without spin–orbit coupling. The plasma frequency is Drude's, unscreened. All electrons are taken to have one mean free path λ, which isn't calculated. Correlations that make electrons heavier are left out.", "These are the figures of the magnetic order that is given, and can change much with that order.", "The remaining notes are on the crystal's structure and ground state.", "r²SCAN puts the magnetic metals Cr, Fe and Co too low in energy beside many of their compounds, so one that has been made can seem unstable, most of all where that element is among its competing phases.", "r²SCAN can give a metal moments that are too large, or that the real one lacks, and can choose the wrong order."], "structure": {"origin_choice": 2, "cell": {"a": 5.439, "b": 8.832, "c": 7.841}, "sites": [["Zr", "2a", 0.25, 0.25, 0.2369], ["Zr", "4e", 0.25, 0.5313, 0.6397], ["Cr", "4c", 0, 0, 0], ["Ga", "2a", 0.25, 0.25, 0.8739], ["Ga", "2b", 0.25, 0.75, 0.9165], ["Ga", "4e", 0.25, 0.5588, 0.2716], ["Ga", "4f", 0.0086, 0.25, 0.5538]], "relaxed_in": "r²SCAN", "starting_structure": "a calculated one from the Materials Project"}, "values": {"plasma_frequency_eV": 1.88, "rms_fermi_velocity_1e5_m_per_s": 2.11, "resistivity_times_mean_free_path_1e-16_ohm_m2": 31.7, "lowest_plasma_frequency_eV": 1.82, "highest_plasma_frequency_eV": 1.91, "resistivity_times_mean_free_path_along_best_axis_1e-16_ohm_m2": 28.2, "resistivity_times_mean_free_path_along_worst_axis_1e-16_ohm_m2": 37.9}, "ground_state": {"method": "r²SCAN", "program": "dft", "energy_above_hull_meV_per_atom": 27, "magnetic_order": "antiferromagnetic"}, "notes_on_the_results": {"notes": ["The plasma frequency is 1.91 eV along a, 1.90 along b and 1.82 along c, with a root mean square of 1.88. On their own k-mesh, these sums have 0.52 states per eV and atom at the Fermi level.", "The resistivity times λ is 28.2 × 10⁻¹⁶ Ω m² along a, 30.6 along b and 37.9 along c, with a harmonic mean of 31.7."]}, "run_times": {"this_property": ["r²SCAN single point with band energies, 15 runs (22 atoms, 240 k-points, spin-polarised): from 67 s (bands at 66 k-points) to 3.5 min (bands at 515 k-points) on 16 vCPUs (AMD EPYC), summing to 39 min.", "BoltzTraP2, band interpolation and Boltzmann transport, 5 runs (22 atoms, 16 bands): from 3 s (66 irreducible k-points) to 52 s (3,088 irreducible k-points) on 4 vCPUs (Intel Xeon), summing to 69 s.", "Together these used 10 vCPU-hours."]}}